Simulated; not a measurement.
{"material": "amorphous La₄₉Ti₂₃Zr₁₆Hf₁₂ oxide", "nominal_atomic_percent": {"Hf": 4.36, "La": 17.79, "O": 63.7, "Ti": 8.35, "Zr": 5.81}, "how_its_cells_were_made": "The learned potential PET-MAD-S 1.6 cooled 6 melts of about 101 atoms (starting temperature 3700 to 4300 K) at 81 to 95 K/ps, with its pressure corrected to DFT's, to 45% of their starting temperature, and then to 300 K in a few ps. VASP, in r²SCAN+rVV10 without spin, then relaxed each glass's atoms and volume at 0 K. Springs kept the hot anions from pairing. So fast a quench leaves more disorder than a real glass has, and the composition may really crystallise or unmix.", "cell": "Number 3 of 5. One cell's values scatter about the glass's.", "atoms_in_the_cell": {"Hf": 5, "La": 18, "O": 65, "Ti": 8, "Zr": 6}, "structure": {"method": "A learned potential's quench, last relaxed in r²SCAN+rVV10 by our DFT code.", "cubic_cell_side_angstrom": 11.217, "positions_angstrom": {"Hf": [[6.49, 10.99, 4.28], [2.45, 5.29, 2.95], [0.58, 7.84, 1.97], [8.34, 7.72, 3.38], [10.96, 4.61, 9.34]], "La": [[2.59, 4.76, 6.9], [8.94, 8.32, 10.48], [6.35, 5.19, 5.25], [0.62, 2.34, 4.76], [5.68, 6.37, 1.92], [5.84, 2.51, 1.46], [5.31, 7.36, 8.9], [1.23, 2.26, 1.35], [8.17, 1.82, 6.75], [9.39, 0.44, 2.62], [3.43, 10.77, 2.73], [9.43, 4.37, 2.19], [0.9, 7.75, 8.37], [9.01, 1.38, 10.45], [3.1, 4.76, 10.65], [9.59, 10.03, 7.07], [3.66, 10.91, 6.67], [0.94, 10.35, 10.79]], "O": [[8.56, 5.36, 5.89], [4.28, 7.74, 6.49], [9.53, 4.1, 10.89], [6.95, 4.67, 0.69], [2.76, 0.62, 0.45], [7.45, 6.13, 9.49], [5.51, 0.12, 10.77], [3.9, 4.69, 1.72], [1.92, 6.92, 6.14], [0.86, 3.02, 10.16], [6.58, 7.58, 4.42], [1.75, 1.09, 6.41], [5.17, 0.99, 8.32], [0.33, 9.03, 6.18], [6.52, 9.08, 10.21], [7.73, 9.8, 3.09], [5.4, 9.59, 7.84], [1.59, 7.09, 3.67], [10.83, 0.76, 0.59], [1.58, 5.57, 9.04], [10.8, 9.49, 9.1], [3.09, 2.71, 8.53], [10.56, 2.47, 2.84], [10.78, 8.67, 0.55], [7.77, 1.2, 4.51], [4.41, 3.49, 6.22], [9.77, 2.9, 5.64], [6.66, 6.92, 6.97], [10.29, 6.51, 9.57], [11.11, 9.16, 3.44], [0.03, 5.04, 4.86], [10.63, 6.44, 6.97], [2.06, 9.24, 1.45], [10.18, 6.81, 2.82], [2.28, 0.19, 8.95], [4.04, 6.45, 3.96], [6.78, 3.51, 6.97], [4.49, 6.7, 11.04], [5.64, 3.5, 3.68], [0.94, 4.5, 1.9], [2.77, 8.59, 9.98], [2.12, 6.72, 1.05], [4.54, 2.87, 10.65], [10.46, 0.13, 5.14], [8.54, 8.34, 8.16], [10.43, 1.2, 8.36], [9.34, 4.38, 8.16], [0.53, 3.67, 7.39], [7.49, 7.93, 1.37], [2.5, 9.56, 4.8], [3.55, 1.98, 2.8], [4.51, 5.06, 8.59], [9.27, 7.99, 5.14], [5.79, 0.14, 2.33], [4.99, 9.57, 4.8], [7.87, 0.07, 8.64], [4.71, 8.83, 1.45], [2.59, 3.88, 4.41], [7.08, 3.01, 9.6], [7.71, 5.72, 3.17], [4.78, 0.95, 4.98], [1.27, 0.39, 3.41], [8.16, 2.15, 1.41], [8.31, 10.63, 0.42], [7.26, 10.01, 5.95]], "Ti": [[10.16, 4.54, 6.27], [6.26, 10.63, 9.11], [7.78, 4.51, 10.33], [0.64, 10.28, 4.64], [4.22, 2.68, 4.39], [3.28, 8.08, 0.42], [6.1, 8.54, 5.93], [3.16, 7.74, 5.02]], "Zr": [[6.59, 9.85, 1.07], [11.12, 7.19, 5.04], [8.57, 6.44, 7.71], [5.24, 3.2, 8.23], [3.82, 1.11, 10.04], [1.12, 1.8, 8.25]]}}, "density": {"method": "The volume that VASP's r²SCAN+rVV10 gave after the learned potential's quench.", "known_error": "It was 4% from the measured density (root mean square) in 45 oxide glasses and dense films.", "g_per_cm3": 6.31}, "thermal_conductivity": {"method": "Calculated by the harmonic theory of Allen and Feldman, in r²SCAN+rVV10 without spin, by our plane-wave PAW DFT code. That relaxed the cell's atoms again at its volume, to 0.003 eV/Å, and found its force constants by perturbation theory, at 500 eV and Γ. They were interpolated to 4×4×4 wavevectors, with the long-ranged forces of the Born charges. A mode's diffusivity sums its couplings to the others by the heat flux, and we gave that sum's delta function a Gaussian's standard deviation of 0.99 meV, which is four spacings of the lower half of the modes. The modes have Bose–Einstein statistics, and the structure is frozen at every temperature. Anharmonicity, the long free paths of sound waves, any electrons' heat and a film's interfaces are left out.", "known_error": "It usually reads low, and it failed its check on films. For about 55 bulk oxide glasses at room temperature, it gave a median 0.8 of the measured value, and 0.65 to 1.1 for eight in ten. About a quarter of those were measured as diffusivities, which we multiplied by our own heat capacities. For 19 oxide and nitride films the median was 0.8 too, but that range was 0.5 to 1.6, and it predicted the changes between one laboratory's films no better than assuming none. In–Zn and In–Ga–Zn oxides read 0.45 to 0.75, and no oxide of Hf or Zr could be checked. Other temperatures are nearly unchecked, and the cold values can be much lower still, as Si₃N₄'s was at 100 K.", "cautions": ["Some of these results are doubtful; see the notes after them."], "at_300_k_w_per_m_k": 0.831, "along_x_y_and_z_at_300_k_w_per_m_k": [0.859, 0.831, 0.802], "by_temperature_w_per_m_k": {"100 K": 0.429, "150 K": 0.585, "200 K": 0.697, "250 K": 0.776, "300 K": 0.831, "400 K": 0.898, "500 K": 0.934, "600 K": 0.956}, "notes_on_the_results": {"cautions": ["In this cell, some interpolated modes away from Γ are imaginary, and are left out."]}}, "dielectric_response": {"method": "Perturbation theory in r²SCAN+rVV10 by our DFT code, on a shifted 2×2×2 mesh, with the ions' part from the harmonic modes at Γ. One soft mode can dominate that part in a cell.", "known_error": "These weren't themselves checked against measurements. In 356 oxide cells both constants were a median 2% above those of a method in VASP, whose static constant erred by about 25% against measured oxides. That one was 1.6 to 1.8 times too high for five of nine films with much La or Zr, and only 0.4 to 0.6 of the four highest measured constants, those of Nb₂O₅, SrTa₂O₆, LaLuO₃ and a bismuth borate.", "electronic_dielectric_constant": 4.57, "static_dielectric_constant": 36.5, "mean_born_charges_e": {"Hf": 4.88, "La": 4.31, "O": -2.57, "Ti": 4.47, "Zr": 4.93}}, "notes_on_the_results": {"remarks": ["One melt gave no relaxation. The relaxation stalled."]}, "run_times": ["r²SCAN+rVV10 relaxation, perturbation theory with a field and Allen–Feldman sums in our DFT code (102 atoms): 743 s on 16 vCPUs (AMD EPYC)."]}